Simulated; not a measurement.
{"formula": "La2Au4ZnGa3", "space_group": "P-4m2", "property": "relaxed structure and formation energy", "method": {"name": "r²SCAN", "program": "our DFT code", "known_error": "On alloys and other crystals with few anions or none in our tests, it missed measured formation enthalpies by 0.05 eV per atom and volumes by 1.5% on average. Its competing phases and elements may have used any of our builds. Put on one zero, their energies agreed within 0.13 meV per atom in nine of ten, but about one magnetic run in fifty ended in another state."}, "notes": ["A learned potential took the relaxation's first steps, and DFT finished it. No distortion of lower symmetry was looked for, except any that an order of spins or orbitals brings, so the crystal may be unstable against one.", "The values with spin–orbit coupling rest on a further run, with no atom moved. All the others leave it out. In our tests on six compounds, our DFT code and VASP differed by 0.01 eV per atom on average in the coupling's effect on the formation energy.", "The hull is built from a list of measured and predicted phases of these elements, in the same method. Most of those were relaxed by a learned potential and then loosely by DFT, which in a few left the potential's cell as it was.", "In our tests the cohesive energies of 22 transition metals missed by 0.4 eV per atom on average, and a compound carries its elements' errors in proportion.", "The states at the Fermi level are averaged over about 0.1 eV.", "A label such as Au1 counts that element's sites, in the structure's order.", "The formation energy is relative to double hcp La, fcc Au, hcp Zn and α-Ga.", "Our list of phases has no other structure of this formula, so none was compared."], "values": {"formation_energy_eV_per_atom": -0.729, "energy_above_hull_meV_per_atom": 0, "cohesive_energy_eV_per_atom": 3.88, "band_gap_eV": 0.0, "states_at_fermi_level_per_eV_per_atom": 0.53, "unenhanced_sommerfeld_coefficient_mJ_per_K2_per_mol_of_atoms": 1.25, "density_g_per_cm3": 10.71, "volume_Å3_per_atom": 20.78, "magnetic_order": "none", "formation_energy_with_spin_orbit_eV_per_atom": -0.754, "band_gap_with_spin_orbit_eV": 0.0, "states_at_fermi_level_with_spin_orbit_per_eV_per_atom": 0.53, "dimensions_of_bonding": 3, "is_polar": false, "nearest_neighbours_Å": {"Au–Ga": 2.52, "Au–Zn": 2.6, "La–Au": 3.4}, "neighbours": {"La": "8 Au (4 at 3.40 and 4 at 3.45 Å), 6 Ga (4 at 3.40 and 2 at 3.41 Å) and 2 Zn at 3.41 Å", "Au1 and Au2": "4 Ga at 2.61 Å, 4 Au at 3.16 Å and 4 La at 3.45 Å [distorted cuboctahedron]", "Au3": "3 Ga (1 at 2.52 and 2 at 2.60 Å), 2 Zn at 2.60 Å and 4 La at 3.40 Å", "Zn": "4 Au at 2.60 Å, 4 Ga at 3.16 Å and 4 La at 3.41 Å", "Ga1": "4 Au at 2.60 Å, 4 Zn at 3.16 Å and 4 La at 3.41 Å", "Ga2": "5 Au (1 at 2.52 and 4 at 2.61 Å) and 4 La at 3.40 Å"}, "lowest_mixture_of_other_formulas": [{"formula": "La2Au3Ga5", "space_group": "Ibam", "share_of_atoms": 0.5, "formation_energy_eV_per_atom": -0.757, "structure_is_from": "Alexandria"}, {"formula": "La2Au6Zn3", "space_group": "R-3c", "share_of_atoms": 0.367, "formation_energy_eV_per_atom": -0.661, "structure_is_by_analogy": true}, {"formula": "LaAu2Ga2", "space_group": "P4/nmm", "share_of_atoms": 0.083, "formation_energy_eV_per_atom": -0.76, "structure_is_from": "Alexandria"}, {"formula": "LaAuGa", "space_group": "Imm2", "share_of_atoms": 0.05, "formation_energy_eV_per_atom": -0.905, "structure_is_from": "Alexandria"}], "energy_above_that_mixture_meV_per_atom": 0}, "structure": {"cell": {"a": 4.467, "c": 10.413}, "sites": [["La", "2g", 0, 0.5, 0.2523], ["Au", "1a", 0, 0, 0], ["Au", "1b", 0.5, 0.5, 0], ["Au", "2g", 0, 0.5, 0.6279], ["Zn", "1c", 0.5, 0.5, 0.5], ["Ga", "1d", 0, 0, 0.5], ["Ga", "2g", 0, 0.5, 0.8694]], "relaxed_in": "r²SCAN", "before_relaxation": {"source": "a calculated one from the Alexandria database", "space_group": "P-4m2", "cell": {"a": 4.508, "c": 10.484}, "sites": [["La", "2g", 0, 0.5, 0.2509], ["Au", "1a", 0, 0, 0], ["Au", "1b", 0.5, 0.5, 0], ["Au", "2g", 0, 0.5, 0.6288], ["Zn", "1c", 0.5, 0.5, 0.5], ["Ga", "1d", 0, 0, 0.5], ["Ga", "2g", 0, 0.5, 0.8694]]}}, "notes_on_the_results": {"notes": ["The relaxed crystal is itself among the listed phases, one from Alexandria.", "No lower state came from starting with parallel or opposed spins."]}, "run_times": {"relaxation_and_ground_state": ["The learned potential PET-MAD, first guess at the structure, which DFT may not use (10 atoms): 11 s on 4 vCPUs (AMD EPYC).", "Our DFT code, r²SCAN single point, 8 runs (10 atoms): from 15 s (192 k-points, light settings) to 43 s (192 k-points, spin-polarised, light settings) on 4 vCPUs (AMD EPYC), summing to 3.4 min.", "Our DFT code, r²SCAN single point, 4 runs (20 atoms, spin-polarised, light settings): from 21 s (98 k-points) to 36 s (96 k-points) on 16 vCPUs (AMD EPYC), summing to 1.8 min.", "Our DFT code, r²SCAN relaxation (10 atoms, 196 k-points, 4 steps): 12 s on 16 vCPUs (AMD EPYC).", "Our DFT code, r²SCAN single point with band energies (10 atoms, 256 k-points, bands at 121 k-points): 15 s on 16 vCPUs (AMD EPYC).", "Our DFT code, r²SCAN single point with density of states (10 atoms, 147 k-points, 1,176-point k-mesh for the density of states): 14 s on 16 vCPUs (AMD EPYC).", "Our DFT code, r²SCAN+SOC single point with density of states (10 atoms, 147 k-points, 1,176-point k-mesh for the density of states): 39 s on 16 vCPUs (AMD EPYC).", "Together these used 64 vCPU-minutes."]}}